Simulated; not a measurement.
{"formula": "Ba3Ag4In2", "space_group": "C2/m", "property": "plasma frequency and Fermi velocity", "method": {"name": "r²SCAN", "program": "The DFT code and BoltzTraP2 26.3.1", "known_error": "In our tests on 28 metals, its plasma frequencies missed the measured ones by 13% in the median and were mostly too high, most of all in the magnets Fe and FeSn, at 1.7 and 2.6 times the measured."}, "notes": ["BoltzTraP2 interpolated the bands from 614 irreducible k-points. The sums over the Fermi surface are at 300 K, without spin–orbit coupling. The plasma frequency is Drude's, unscreened. All electrons are taken to have one mean free path λ, which isn't calculated. Correlations that make electrons heavier are left out."], "values": {"plasma_frequency_eV": 2.82, "rms_fermi_velocity_1e5_m_per_s": 3.74, "resistivity_times_mean_free_path_1e-16_ohm_m2": 25.6, "lowest_plasma_frequency_eV": 2.14, "highest_plasma_frequency_eV": 3.28, "resistivity_times_mean_free_path_along_best_axis_1e-16_ohm_m2": 20.5, "resistivity_times_mean_free_path_along_worst_axis_1e-16_ohm_m2": 43.1}, "structure": {"cell": {"a": 12.336, "b": 4.998, "c": 9.659, "beta": 111.46}, "sites": [["Ba", "2a", 0, 0, 0], ["Ba", "4i", 0.3661, 0, 0.3113], ["Ag", "4i", 0.1097, 0, 0.42], ["Ag", "4i", 0.2726, 0, 0.935], ["In", "4i", 0.3381, 0, 0.6739]], "relaxed_in": "r²SCAN", "starting_structure": "a calculated one from the Alexandria database"}, "ground_state": {"method": "r²SCAN", "program": "dft", "energy_above_hull_meV_per_atom": 69, "magnetic_order": "none"}, "notes_on_the_results": {"notes": ["The plasma frequency is 3.28 eV along b, 2.93 at 19° from c and 2.14 at 19° from the normal to the bc plane, with a root mean square of 2.82. On their own k-mesh, these sums have 0.67 states per eV and atom at the Fermi level.", "The resistivity times λ is 20.5 × 10⁻¹⁶ Ω m² along b, 22.1 at 19° from c and 43.1 at 19° from the normal to the bc plane, with a harmonic mean of 25.6."]}, "run_times": {"this_property": ["r²SCAN single point with band energies, 5 runs (9 atoms, 192 k-points): from 15 s (bands at 82 k-points) to 29 s (bands at 614 k-points) on 16 vCPUs (AMD EPYC), summing to 1.9 min.", "BoltzTraP2, band interpolation and Boltzmann transport, 3 runs (9 atoms, 6 bands): from 2 s (82 irreducible k-points) to 4 s (614 irreducible k-points) on 4 vCPUs (AMD EPYC), summing to 9 s.", "Together these used 31 vCPU-minutes."]}}